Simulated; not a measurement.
{"formula": "Y12MgCo5", "space_group": "Immm", "property": "relaxed structure and formation energy", "method": {"name": "r²SCAN", "program": "dft", "known_error": "On magnetic metals in our tests, it missed measured formation enthalpies by 0.08 eV per atom and volumes by 2% on average. Its competing phases and elements may have used any of our builds. Put on one zero, their energies agreed within 0.13 meV per atom in nine of ten, but about one magnetic run in fifty ended in another state."}, "notes": ["A learned potential took the relaxation's first steps, and DFT finished it. No distortion of lower symmetry was looked for, except any that an order of spins or orbitals brings, so the crystal may be unstable against one.", "The hull is built from a list of measured and predicted phases of these elements, in the same method. Most of those were relaxed by a learned potential and then loosely by DFT, which in a few left the potential's cell as it was.", "In our tests the cohesive energies of 22 transition metals missed by 0.4 eV per atom on average, and a compound carries its elements' errors in proportion.", "The states at the Fermi level are averaged over about 0.1 eV.", "A label such as Y1 counts that element's sites, in the structure's order.", "The formation energy is relative to hcp Y (ferromagnetic in r²SCAN, unlike the real metal; the moments lower that metal by about 40 meV per Y atom), hcp Mg and ferromagnetic fcc Co (lower in r²SCAN than its usual form).", "Our list of phases has no other structure of this formula, so none was compared.", "r²SCAN puts the magnetic metals Cr, Fe and Co too low in energy beside many of their compounds, so one that has been made can seem unstable, most of all where that element is among its competing phases. In our tests, the formation energies of CoSb, Co₂P, Zr₂Co, HfCo₂, FeGe, FeSi and Cr₃Si lay about 0.1 to 0.2 eV per atom above measured ones, but those of Pt's alloys with Cr or Fe (CrPt₃, FePt, FePt₃ and Fe₃Pt) lay about as far below.", "r²SCAN can give a metal moments that are too large, or that the real one lacks, and can choose the wrong order."], "structure": {"cell": {"a": 9.506, "b": 9.584, "c": 9.994}, "sites": [["Y", "8l", 0, 0.1964, 0.2894], ["Y", "8m", 0.3041, 0, 0.1841], ["Y", "8n", 0.2115, 0.3182, 0], ["Mg", "2a", 0, 0, 0], ["Co", "2c", 0.5, 0.5, 0], ["Co", "4h", 0, 0.3823, 0.5], ["Co", "4j", 0.5, 0, 0.3919]], "relaxed_in": "r²SCAN", "before_relaxation": {"source": "a calculated one from the Alexandria database", "space_group": "Immm", "cell": {"a": 9.507, "b": 9.537, "c": 9.906}, "sites": [["Y", "8l", 0, 0.1931, 0.2945], ["Y", "8m", 0.3063, 0, 0.1864], ["Y", "8n", 0.2079, 0.3158, 0], ["Mg", "2a", 0, 0, 0], ["Co", "2c", 0.5, 0.5, 0], ["Co", "4h", 0, 0.3806, 0.5], ["Co", "4j", 0.5, 0, 0.3889]]}}, "values": {"formation_energy_eV_per_atom": -0.072, "energy_above_hull_meV_per_atom": 7, "cohesive_energy_eV_per_atom": 4.23, "band_gap_eV": 0.0, "states_at_fermi_level_per_eV_per_atom": 0.76, "unenhanced_sommerfeld_coefficient_mJ_per_K2_per_mol_of_atoms": 1.8, "density_g_per_cm3": 5.05, "volume_Å3_per_atom": 25.29, "magnetic_order": "antiferromagnetic", "kind_of_order_is_decided_in_this_method": true, "net_moment_μB_per_formula_unit": 0.0, "dimensions_of_bonding": 3, "is_polar": false, "nearest_neighbours_Å": {"Co–Co": 2.16, "Y–Co": 2.76, "Y–Mg": 3.43}, "neighbours": {"Y1": "3 Co (1 at 2.76, 1 at 2.82 and 1 at 3.43 Å, the nearest two 82° apart), 1 Mg at 3.45 Å and 9 Y at 3.46 to 3.76 Å", "Y2": "3 Co (1 at 2.79 and 2 at 2.85 Å), 1 Mg at 3.43 Å and 10 Y at 3.47 to 3.72 Å", "Y3": "4 Co (2 at 2.87, 1 at 3.25 and 1 at 3.35 Å, the nearest two 44° apart), 9 Y at 3.46 to 3.71 Å and 1 Mg at 3.65 Å", "Mg": "12 Y (4 at 3.43, 4 at 3.45 and 4 at 3.65 Å) [icosahedron]", "Co1": "8 Y (4 at 2.82 and 4 at 3.25 Å)", "Co2 and Co3": "1 Co at 2.16 to 2.26 Å and 8 Y (6 at 2.76 to 2.87 and 2 at 3.35 to 3.43 Å)"}, "lowest_mixture_of_other_formulas": [{"formula": "YCo", "space_group": "R-3m", "share_of_atoms": 0.528, "formation_energy_eV_per_atom": -0.116, "structure_is_from": "the Materials Project"}, {"formula": "Y", "share_of_atoms": 0.278}, {"formula": "Y9Mg4Co", "space_group": "P6_3/mmc", "share_of_atoms": 0.194, "formation_energy_eV_per_atom": -0.093, "structure_is_from": "OQMD"}], "energy_above_that_mixture_meV_per_atom": 7}, "notes_on_the_results": {"notes": ["The relaxed crystal is itself among the listed phases, one from Alexandria."]}, "run_times": {"relaxation_and_ground_state": ["The learned potential PET-OMat, first guess at the structure, which DFT may not use (18 atoms): 11 s on 4 vCPUs (AMD EPYC).", "r²SCAN single point, 2 runs (18 atoms): 23 s (96 k-points, light settings) and 36 s (3×3×3 k-mesh, spin-polarised) on 4 vCPUs (AMD EPYC).", "r²SCAN single point, 22 runs (spin-polarised): from 16 s (18 atoms, 96 k-points, light settings) to 91 s (36 atoms, 96 k-points) on 16 vCPUs (AMD EPYC), summing to 15 min.", "r²SCAN relaxation, 2 runs (spin-polarised, 5 steps): 49 s (18 atoms, 96 k-points) and 71 s (36 atoms, 54 k-points) on 16 vCPUs (AMD EPYC).", "r²SCAN single point, 4 runs (36 atoms, 48 k-points, spin-polarised, light settings): 93 s to 2.3 min each on 16 vCPUs (AMD EPYC), summing to 7.3 min.", "r²SCAN single point with band energies (36 atoms, 96 k-points, bands at 84 k-points, spin-polarised): 2.7 min on 16 vCPUs (AMD EPYC).", "Together these used 7.2 vCPU-hours."]}}